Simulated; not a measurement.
{"formula": "RbNaPbCl6", "space_group": "P312", "property": "orbital make-up of the electronic states", "method": {"name": "r²SCAN+rVV10, with Löwdin's projections of the states", "program": "our DFT code", "known_error": "In our tests on 61 crystals, our DFT code and VASP agreed within 0.05 eV on a centre and 1 point on a share nine times in ten, but another choice of orbitals often changes a share by 10 to 60% of itself, and typically moves a centre by 0.1 eV, or by 0.3 for an early metal's d and 0.7 for a metal's p."}, "notes": ["Our DFT code projects the states on free atoms' orbitals, made orthogonal by Löwdin's method, and our own script averages over energy, so counts and shares are approximate.", "A shell's centre is the mean energy of the middle 80% of its filled states, over all its element's atoms, and its marks are the means around their 10% and 90% points. Its count includes its share of the bonds, so a formally empty shell has one too.", "Energies are from the valence-band top, and states are counted down to −17 eV. A shell may have gaps between its marks, so its centre is a mean and needn't be a level. Weight in a distant band can pull a mark far out, and the centre too.", "The shares of the highest filled and the lowest empty state are means over any states that are degenerate with them. Those within 0.3 eV can differ, since a flatter band nearby can outweigh that state.", "The rest of the states lies in shells that aren't named, such as most elements' outer s, or in no orbital, as between the atoms. Most metals' empty p shells aren't projected on, so their neighbours' counts and shares take in part of that weight.", "These states are calculated without spin–orbit coupling, which would split Pb 6p and Rb 4p.", "The remaining notes are on the crystal's structure and ground state.", "The gap of a halide in r²SCAN+rVV10 is typically 25 to 35% too narrow, by our tests."], "structure": {"cell": {"a": 6.946, "c": 6.886}, "sites": [["Rb", "1a", 0, 0, 0], ["Na", "1d", "1/3", "2/3", 0.5], ["Pb", "1f", "2/3", "1/3", 0.5], ["Cl", "6l", 0.3819, 0.0235, 0.7153]], "relaxed_in": "r²SCAN+rVV10", "starting_structure": "a calculated one from the Alexandria database"}, "values": {"filled_shells": {"Rb 4p": {"electrons_per_atom": 6.0, "centre_eV": -8.07, "lower_mark_eV": -8.1, "upper_mark_eV": -8.0}, "Pb 6s": {"electrons_per_atom": 1.3, "centre_eV": -7.37, "lower_mark_eV": -14.0, "upper_mark_eV": -6.4}, "Pb 6p": {"electrons_per_atom": 1.6, "centre_eV": null, "lower_mark_eV": null, "upper_mark_eV": -2.4}, "Cl 3p": {"electrons_per_atom": 5.5, "centre_eV": -0.82, "lower_mark_eV": -2.5, "upper_mark_eV": -0.1}}, "shares_within_0.3_eV_of_the_valence_band_top_percent": {"Cl 3p": 99, "the rest": 1}, "shares_within_0.3_eV_of_the_conduction_band_bottom_percent": {"Cl 3p": 62, "Pb 6s": 33, "the rest": 4}, "shares_of_the_highest_filled_state_percent": {"Cl 3p": 100}, "shares_of_the_lowest_empty_state_percent": {"Cl 3p": 57, "Pb 6s": 31, "the rest": 12}}, "ground_state": {"method": "r²SCAN+rVV10", "program": "our DFT code", "energy_above_hull_meV_per_atom": 54, "magnetic_order": "none"}, "notes_on_the_results": {"notes": ["Part of Pb 6p lies far down, among the s bands, which pull its lower mark down to −13.4 eV, and can pull its centre too, which comes out at −5.83 eV, so neither is given as a value.", "The highest energy at which Rb 4p holds most of the states is −8.01 eV, and the next band begins 1.45 eV above that."]}, "run_times": {"this_property": ["Our DFT code, r²SCAN+rVV10 single point with density of states (9 atoms, 4×4×4 k-mesh, 648-point k-mesh for the density of states): 14 s on 16 vCPUs (AMD EPYC)."]}}